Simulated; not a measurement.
{"formula": "Sr5Ga2As", "space_group": "I4/mcm", "property": "electric field gradients and quadrupole couplings", "method": {"name": "r²SCAN", "program": "dft", "known_error": "In our tests on 74 crystals, none a known magnet or with a U, 83 quadrupole couplings lay typically 10% from the measured ones, but small ones can be far off, and in four salts with nearly degenerate d orbitals Fe's Mössbauer splittings were mostly 1.6 to 3 times too large."}, "notes": ["The gradients are for atoms at rest. Vzz is the tensor's principal value of largest size. A coupling is the size of eQVzz/h, for the isotope's tabulated quadrupole moment Q (Stone, IAEA, INDC(NDS)-0833, 2021). A site's number counts its element's sites in the structure's order.", "The gradients are those of the magnetic state, whose order, uneven filling of the orbitals or slight distortion can give a site a gradient or an asymmetry that the structure's symmetry forbids. Where it makes a site's atoms differ, the largest is given. An NQR line leaves out the hyperfine field of that order, which would split it."], "caution": "Some of these results are doubtful; see the notes after them.", "values": {"sites": {"Sr1": {"Vzz_1e21_V_per_m2": 8.08, "asymmetry": 0.0, "isotope": "87Sr", "quadrupole_coupling_size_MHz": 59.6, "highest_NQR_line_MHz": 9.94}, "Sr2": {"Vzz_1e21_V_per_m2": -2.1, "asymmetry": 0.26, "isotope": "87Sr", "quadrupole_coupling_size_MHz": 15.5, "highest_NQR_line_MHz": 2.57}, "Ga": {"Vzz_1e21_V_per_m2": -4.47, "asymmetry": 0.84, "isotope": "69Ga", "quadrupole_coupling_size_MHz": 18.5, "highest_NQR_line_MHz": 10.3}, "As": {"Vzz_1e21_V_per_m2": 2.47, "asymmetry": 0.0, "Vzz_axis": "along c (towards a neighbouring Sr)", "isotope": "75As", "quadrupole_coupling_size_MHz": 18.6, "highest_NQR_line_MHz": 9.28}}}, "structure": {"cell": {"a": 8.319, "c": 15.328}, "sites": [["Sr", "4c", 0, 0, 0], ["Sr", "16l", 0.1763, 0.6763, 0.1449], ["Ga", "8h", 0.3925, 0.8925, 0], ["As", "4a", 0, 0, 0.25]], "relaxed_in": "r²SCAN", "starting_structure": "a guess, made by putting other elements into a known structure and scaling its cell"}, "ground_state": {"method": "r²SCAN", "program": "dft", "energy_above_hull_meV_per_atom": 53, "magnetic_order": "ferromagnetic", "kind_of_order_is_decided_in_this_method": false}, "notes_on_the_results": {"notes": ["By Löwdin's projections, As's p orbital along the axis of Vzz holds 1.33 electrons, and the two across it 1.35 each on average. These counts move charge from anions to cations, so they compare only between sites with like neighbours, and to about 0.03 electron. In our tests an imbalance of under 0.2 electron followed the gradient poorly.", "At Sr1, Sr2 and Ga, a coarser mesh of k-points may change the gradient by up to a quarter, or by 0.04 × 10²¹ V/m² where it is small.", "Where the asymmetry is near 1, Vzz's sign and axis say little.", "The remaining notes are on the crystal's structure and ground state.", "The magnetic order is undecided, since the lowest states are too close to rank with confidence. DFT often gives a metal weak moments that the real one lacks, so this one's may not be real."]}, "run_times": {"this_property": ["r²SCAN single point with electric field gradients, 2 runs (16 atoms, spin-polarised): 49 s (432 k-points) and 58 s (200 k-points) on 16 vCPUs.", "r²SCAN single point (16 atoms, 200 k-points, spin-polarised): 58 s on 16 vCPUs (Intel Xeon).", "Together these used 44 vCPU-minutes."]}}